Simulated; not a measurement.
{"formula": "Y2Hf2O5Se2", "space_group": "I4/mmm", "property": "point defect", "of": {"defect": "Se on O's site", "site": ["O", "2a", 0, 0, 0]}, "method": {"name": "r²SCAN supercell at one k-point, searched from several starting structures in PBEsol, relaxed in VASP, given its energies by single points in our DFT code, corrected for its size, and set against HSE06's band edges", "program": "VASP 6.6.1 for the supercells' structures, with our DFT code for their energies, our DFT code for the band edges and the permittivity, and pydefect 0.10.1 for the correction", "known_error": "This sort of defect wasn't checked systematically, but donors' levels deeper than 0.1 eV were 0.4 eV from measured ones on average, and anion vacancies' 0.6 eV; formation energies were 0.5 eV off for Schottky and Frenkel pairs, nearly all in halides, and a like calculation of neutral oxygen vacancies was 0.8 eV off. All those tests but the oxygen vacancies' had VASP's energies for the supercells, and not our DFT code's. The cells weren't relaxed again in our DFT code, which would usually change the energies only slightly."}, "notes": ["An electron that might trap itself beside it wasn't sought. Only the nearest neighbours are listed, so longer bonds may be left out. HSE06 often makes so wide a gap too narrow, by a few tenths of an eV or, in the widest, by over 2 eV, so levels may lie further from one edge or both than is given, and one just inside the true gap may be missed. The edges' error also passes into the formation energies of charged states, and of those with a shallow or localised carrier.", "The remaining notes are on the crystal's structure and ground state.", "The gap in r²SCAN is typically 20 to 30% too narrow, by our tests.", "With spin–orbit coupling a gap in r²SCAN is usually too narrow, so it needn't be nearer the real one than the gap without."], "caution": "Some of these results are doubtful; see the notes after them.", "values": {"host_band_gap_eV": 3.1, "stable_charges": [0], "transition_levels": [], "formation_energy_with_fermi_level_at_valence_band_top_eV": {"0": 1.38}, "formation_energy_with_fermi_level_in_mid_gap_eV": 1.38, "growth_for_these_energies": {"favours_the_defect": "most", "chemical_potentials_from_elements_at_0_K_eV": {"Se": 0.0, "O": -3.06}, "in_equilibrium_with": ["the phases into which the crystal would decompose, in its place", "solid Y₂Se₃ from the Materials Project", "solid Y₂O₂Se from the Materials Project"]}}, "structure": {"cell": {"a": 3.944, "c": 24.362}, "sites": [["Y", "4e", 0, 0, 0.3343], ["Hf", "4e", 0, 0, 0.0796], ["O", "2a", 0, 0, 0], ["O", "8g", 0, 0.5, 0.1031], ["Se", "4e", 0, 0, 0.2065]], "relaxed_in": "r²SCAN", "starting_structure": "a calculated one, made by putting other elements into a structure from the Materials Project or the Crystallography Open Database and relaxing it with the learned potential PET-OMat"}, "ground_state": {"method": "r²SCAN", "program": "our DFT code", "energy_above_hull_meV_per_atom": 35, "magnetic_order": "none"}, "notes_on_the_results": {"notes": ["Charges from +2 to −2 were calculated, in a supercell of 99 atoms whose images lie 11.8 Å apart. There, at one mean-value k-point, away from Γ, VASP relaxed 15 defect structures with PBEsol, and then, with r²SCAN, the best at each charge that the defect held. A relaxation stops, often at its first step in the second functional, once it is predicted to gain under 4 meV more in the first or 8 meV in the second, and that gain is counted. One that runs out of steps may have up to 50 meV left. The size correction (after Kumagai and Oba) uses a static permittivity of 13.2 to 16.7 by axis. Of two sites it is on the one that is lowest at a charge of 0, by 1.10 eV in PBEsol. Its other charges were started only there, and on another site its levels may differ.", "Aligned by the mean electrostatic potential, HSE06's valence-band top lies 0.28 eV below r²SCAN's, and its conduction-band bottom 0.23 eV above r²SCAN's, whose gap is 2.60 eV with the supercell's settings. These values leave out spin–orbit coupling, which narrows the ground state's gap by 0.14 eV. Unless it is said below, a deep level stays put while those edges move, so its depth changes by that edge's shift.", "The formation energies and levels are from single points in our DFT code with r²SCAN, at the same k-point, on the structures that VASP relaxed: the perfect cell's and the defect's at a charge of 0. The elements' energies are our DFT code's too, as the chemical potentials are. The structures, the spins and the orbitals that decide which states count are VASP's. So are r²SCAN's own gap and band edges above.", "The defect is neutral at every Fermi level, with no level in the gap.", "At a charge of 0, it has 2 Hf at 2.47 Å, where O had 2 Hf at 1.94 Å, and lies 1.1 Å off the site.", "These energies put the crystal 35 meV per atom above its competing phases of other formulas, so it is taken as level with them, which narrows the chemical potentials' range or fixes them.", "O₂ is taken as no richer than at 1000 K and 1 bar, and all else is at 0 K. The supercell's shape and volume were held, and the strain around this Se reaches its images, so the formation energies may be too high or too low."]}, "run_times": {"this_property": ["Our DFT code, HSE06 single point (11 atoms, 49 k-points): 27 s on 16 vCPUs (AMD EPYC).", "Our DFT code, r²SCAN single point with band energies (11 atoms, 144 k-points, bands at 4 k-points): 10 s on 4 vCPUs (AMD EPYC).", "Our DFT code, r²SCAN DFPT Γ-point phonons, permittivity and Born charges with their ground state (11 atoms, 100 k-points, further k-points of its own for the field's response): 35 s on 16 vCPUs (AMD EPYC).", "pydefect, finite-size charge corrections, 15 runs: 2 to 6 s each on 4 vCPUs (AMD EPYC), summing to 41 s.", "Our DFT code, r²SCAN single point, 2 runs (99 atoms, 1 k-point): 55 to 63 s each on 4 vCPUs (Intel Xeon).", "Its runs, timed or not, include those on the perfect crystal, and any on an element, but not those behind its hull of competing phases."]}}